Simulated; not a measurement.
{"formula": "Ca(OH)Cl", "space_group": "P6_3mc", "property": "point defect", "of": {"defect": "O on Cl's site"}, "method": {"name": "r²SCAN supercell at one k-point, searched from several starting structures in PBEsol, relaxed in VASP, given its energies by single points in our DFT code, corrected for its size, and set against HSE06's band edges", "program": "VASP 6.6.1 for the supercells' structures, with our DFT code for their energies, our DFT code for the band edges and the permittivity, and pydefect 0.10.1 for the correction", "known_error": "This sort of defect wasn't checked systematically, but donors' levels deeper than 0.1 eV were 0.4 eV from measured ones on average, and anion vacancies' 0.6 eV; formation energies were 0.5 eV off for Schottky and Frenkel pairs, nearly all in halides, and a like calculation of neutral oxygen vacancies was 0.8 eV off. All those tests but the oxygen vacancies' had VASP's energies for the supercells, and not our DFT code's. The cells weren't relaxed again in our DFT code, which would usually change the energies only slightly. A capture's relaxation and emission peak are more sensitive to that."}, "notes": ["The remaining notes are on the crystal's structure and ground state.", "The gap in r²SCAN is typically 20 to 30% too narrow, by our tests."], "caution": "Some of these results are doubtful; see the notes after them.", "structure": {"cell": {"a": 3.866, "c": 9.81}, "sites": [["Ca", "2b", "1/3", "2/3", 0], ["O", "2a", 0, 0, 0.0667], ["H", "2a", 0, 0, 0.1652], ["Cl", "2b", "1/3", "2/3", 0.3164]], "relaxed_in": "r²SCAN", "starting_structure": "a calculated one from the Materials Project"}, "values": {"host_band_gap_eV": 6.89, "stable_charges": null, "transition_levels": [{"charges": "+2/+1", "above_valence_band_eV": null, "below_conduction_band_eV": null}, {"charges": "+1/0", "above_valence_band_eV": null, "below_conduction_band_eV": null}, {"charges": "0/-1", "above_valence_band_eV": 2.38, "below_conduction_band_eV": 4.52}], "formation_energy_with_fermi_level_at_valence_band_top_eV": {"+3": null, "+2": null, "+1": null, "0": 1.88, "-1": 4.25}, "formation_energy_with_fermi_level_in_mid_gap_eV": 0.81, "growth_for_these_energies": {"favours_the_defect": "most", "chemical_potentials_from_elements_at_0_K_eV": {"O": -1.1, "Cl": -1.69}, "in_equilibrium_with": ["O₂ gas at 1000 K and 1 bar", "solid Ca(OH)₂ from the Materials Project", "solid CaO from the Materials Project"]}, "opposite_growth": {"chemical_potentials_from_elements_at_0_K_eV": {"O": -1.8, "Cl": -1.32}, "in_equilibrium_with": ["H₂ gas at 1000 K and 1 bar", "solid CaCl₂ from the Materials Project"], "adds_to_formation_energy_eV": 1.06}, "unpaired_electrons": {"+2": null, "+1": null, "0": 1, "-1": 0}, "capture_of_a_carrier": {"charge_before": 0, "captures": "electron", "zero_phonon_line_eV": 4.52, "relaxation_energy_eV": null, "mean_phonon_energy_meV": null, "huang_rhys_factor": null, "classical_barrier_to_nonradiative_capture_eV": null, "emission_peak_if_radiative_eV": null, "emission_width_at_300_K_eV": null}}, "ground_state": {"method": "r²SCAN", "program": "our DFT code", "energy_above_hull_meV_per_atom": 0, "magnetic_order": "none"}, "notes_on_the_results": {"notes": ["Charges from +3 to −1 were calculated, in a supercell of 56 atoms whose images lie 10.2 Å apart. There, at one mean-value k-point, away from Γ, VASP relaxed about 34 defect structures with PBEsol, and then, with r²SCAN, the best at each charge that the defect held. A relaxation stops, often at its first step in the second functional, once it is predicted to gain under 4 meV more in the first or 8 meV in the second, and that gain is counted. One that runs out of steps may have up to 50 meV left. The size correction (after Kumagai and Oba) uses a static permittivity of 6.2 to 7.0 by axis.", "Aligned by the mean electrostatic potential, HSE06's valence-band top lies 0.62 eV below r²SCAN's, and its conduction-band bottom 0.17 eV above r²SCAN's, whose gap is 6.11 eV with the supercell's settings. Unless it is said below, a deep level stays put while those edges move, so its depth changes by that edge's shift.", "The formation energies and levels are from single points in our DFT code with r²SCAN, at the same k-point, on the structures that VASP relaxed: the perfect cell's and the defect's at charges of +3, +2, +1, 0 and −1. The elements' energies are our DFT code's too, as the chemical potentials are. The structures, the spins, the orbitals that decide which states count and the relaxation that follows a capture are VASP's. So are r²SCAN's own gap and band edges above, and the energy by which the perfect crystal traps a carrier, which therefore compares only roughly with the energies here.", "At a charge of −1, it has 4 Ca at 2.23 to 2.34 Å, where Cl had 3 H at 2.68 Å and 4 Ca at 2.87 to 3.10 Å (of which 3 H are now 3.10 Å away), and lies 0.3 Å off the site, and one Ca atom has moved 1.2 Å towards the defect's site. At a charge of 0, with one unpaired electron and 92% of the atoms' spin on one O, it has 3 Ca at 2.41 Å and 3 O at 2.91 Å, where Cl had 3 H at 2.68 Å and 4 Ca at 2.87 to 3.10 Å (of which 1 Ca is now 3.92 Å away and 3 H are now 3.04 Å away), and lies 0.6 Å off the site. At a charge of +1, it has 1 O at 1.48 Å and 2 Ca at 2.22 Å, where Cl had 3 H at 2.68 Å and 4 Ca at 2.87 to 3.10 Å (of which 2 Ca are now 3.27 to 5.23 Å away and 3 H are now 3.50 to 4.45 Å away), and lies 2.1 Å off the site. At a charge of +2, with one unpaired electron and 70% of the atoms' spin on one O and one Cl, it has 1 Cl at 1.60 Å and 3 Ca at 2.47 to 2.62 Å, where Cl had 3 H at 2.68 Å and 4 Ca at 2.87 to 3.10 Å (of which 1 Ca is now 4.11 Å away and 3 H are now 3.13 to 3.70 Å away), and lies 0.8 Å off the site, and one Cl atom has moved 3.1 Å towards the defect's site.", "At a charge of +3 it or the atoms near it can rearrange, but the best such structure that was found didn't come out stable: it has 1 Cl at 1.53 Å, 2 H at 2.68 to 2.76 Å and 2 Ca at 2.73 to 2.91 Å, where Cl had 3 H at 2.68 Å and 4 Ca at 2.87 to 3.10 Å (of which 2 Ca are now 3.20 to 3.62 Å away and 1 H is now 3.23 Å away), and lies 0.6 Å off the site, and one Cl atom has moved 2.3 Å towards the defect's site, and one Cl and one O have formed a bond of 1.74 Å.", "At a charge of 0 the defect can capture an electron from the conduction-band bottom, which frees 4.52 eV. The energy that the atoms then give to phonons is too sensitive to the small forces that were left on the initial structure, so it isn't given, and nor is what follows from it. Any error in HSE06's gap passes into these energies. The final charge also has a metastable structure, and it wasn't tested whether the atoms would pass through that. The electron is taken from its band's edge, though by this method it first traps itself in this crystal, by perhaps 0.22 eV, which would lower the zero-phonon line by as much.", "At a charge of +1 at least one starting structure didn't settle, or rearranged the whole cell, and is left out.", "Where this defect's charge is +3, +2 or −1, an atom has left its site, or a carrier lies some way off, so the defect has no clear centre. The size correction's point charge is then put at whichever of several places, among the defect's parts, makes the correction largest. One point charge describes so extended a defect only roughly, so those energies and their levels are less sure.", "Cl₂, H₂ and O₂ are taken as no richer than at 1000 K and 1 bar, and all else is at 0 K. With the Fermi level less than 2.64 eV below the conduction-band bottom its energy is below zero, so it would form until it had pushed the Fermi level back.", "The size correction reaches 2.2 eV, so the energy at a charge of +3 is less sure. By this method, the last hole at a charge of +2 is bound hardly more deeply, if at all, than one that traps itself in the perfect crystal, which gains 0.86 eV with its self-interaction avoided. So it may belong or pass to the host, and that charge may not be stable. At a charge of +1 it has moved so far that it is really an interstitial beside a vacancy. Only the nearest neighbours are listed, so longer bonds may be left out. HSE06 often makes so wide a gap too narrow, by a few tenths of an eV or, in the widest, by over 2 eV, so levels may lie further from one edge or both than is given, and one just inside the true gap may be missed. The edges' error also passes into the formation energies of charged states, and of those with a shallow or localised carrier.", "At positive charges the search also started with this O bonded to a neighbouring atom. Where that left a charge with several likely forms, r²SCAN relaxed each, and chose among them. A lower form that none of the starts leads to isn't ruled out.", "With two or more holes, this defect may have a lower structure than the search found, since the atoms around it can then bond or move in more ways than were tried. So the values that this is likeliest to change aren't given, and the others are for the structures that were found."]}, "run_times": {"this_property": ["Our DFT code, r²SCAN single point (8 atoms, 108 k-points): 7 s on 4 vCPUs (Intel Xeon).", "Our DFT code, HSE06 single point with band energies (8 atoms, 50 k-points, bands at 1 k-point): 7 s on 16 vCPUs (AMD EPYC).", "Our DFT code, r²SCAN single point with band energies (8 atoms, 192 k-points, bands at 4 k-points): 8 s on 4 vCPUs (Intel Xeon).", "Our DFT code, r²SCAN DFPT Γ-point phonons, permittivity and Born charges with their ground state (8 atoms, 108 k-points, further k-points of its own for the field's response): 23 s on 4 vCPUs (AMD EPYC).", "pydefect, finite-size charge corrections, 39 runs: 1 to 5 s each on 4 vCPUs, summing to 94 s.", "Our DFT code, r²SCAN single point, 6 runs (56 atoms, 1 k-point): from 16 s to 69 s (spin-polarised) on 4 vCPUs (Intel Xeon), summing to 3.9 min.", "Its runs, timed or not, include those on the perfect crystal, and any on an element, but not those behind its hull of competing phases."]}}